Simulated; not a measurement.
{"material": "amorphous Ge₄₅Sb₁₆Te₃₉", "family": "selector and phase-change alloys", "design": {"base": "Ge", "second": "Sb", "second_percent": 16, "third": "Te", "third_percent": 39, "fourth": null, "fourth_percent": 0}, "nominal_atomic_percent": {"Ge": 45.0, "Sb": 16.0, "Te": 39.0}, "method": "One cell of this glass, which learned potentials quenched from the melt and DFT then relaxed. One cell's values scatter about the glass's. The melts were cooled under a load, which was chosen to bring six trial glasses near their measured densities. So fast a quench leaves more disorder than a real glass has, and the composition may really crystallise or unmix. VASP then calculated the cells in r²SCAN+rVV10 at one k-point, without spin. A cell counts as relaxed if no force is over 0.15 eV/Å. A learned potential proposes how the ions follow a strain or a field, and directions in which it slides are pinned. That can leave one cell's modulus a fifth too high. The moduli are Voigt's averages, an upper bound. Neighbours are counted within 0.4 Å of the sum of their covalent radii but not across four-membered rings, and their means are over the atoms. The mean bond length averages each kind of bond's median. The formation energy is from the elements' crystals and molecules, whose runs had their own cutoff and k-meshes, with no correction. The electrons' responses are plain r²SCAN's. The spectrum is of independent electrons on a finer mesh, with the empty bands raised by HSE06's shift. Tauc's line is fitted where α is 100,000 to 400,000 per cm. The index is at 1550 nm, from that spectrum alone. The index leaves out the defects' absorption, below the Tauc gap or under 0.25 eV in r²SCAN. A nearly gapless cell's index can be a fifth from the others'.", "check_against_measurements": {"summary": "Against measurements on chalcogenide films and glasses, this method's mean error, and its root-mean-square error in a change, were: density 3% low and 4% (32 cases, and 1 with no value); Young's modulus 14% low and 20% (32 cases); index 7% high and 11% (18 cases); dielectric constant κ 4% high and 24% (8 cases, and 2 with no value); Tauc gap 22% low and 29% (27 cases). Over amorphous materials of all sorts, they were 1% high and 2% for 50 bond lengths, and 1% high and 13% for 53 coordination numbers. Between like materials the Tauc gap did no better than predicting no change. There were too few cases to judge dielectric constant κ. No formation energy or thermal conductivity was compared.", "properties": {"density": {"bar": "met", "least_change_taken_as_resolved": "10%"}, "Young's modulus": {"bar": "missed, with an error in a change of 20%, against a bar of 13% and 44% for predicting no change", "least_change_taken_as_resolved": "22%"}, "refractive index": {"bar": "missed, with an error in a change of 11%, against a bar of 3.5% and 22% for predicting no change", "least_change_taken_as_resolved": "13%"}, "mean bond length": {"bar": "missed, with an error in a change of 2.7% among films, against a bar of 2% and 22% for predicting no change", "least_change_taken_as_resolved": "4%"}, "mean coordination number": {"bar": "missed, with an error in a change of 13% (15% among films), against a bar of 10% and 69% for predicting no change", "least_change_taken_as_resolved": "17%"}}, "failed": {"Tauc gap, between like materials": "an error in a change of 29%, against a bar of 9% and 24% for predicting no change"}}, "atoms_in_the_cell": {"Ge": 45, "Sb": 16, "Te": 39}, "density_g_per_cm3": 5.597, "youngs_modulus_gpa": 33.802, "mean_coordination": 3.08, "mean_bond_length_angstrom": 2.694, "formation_energy_ev_per_atom": 0.076, "refractive_index": 4.989, "tauc_gap_ev": 0.318, "bulk_modulus_gpa": 25.212, "shear_modulus_gpa": 13.239, "hse06_gap_between_levels_at_gamma_ev": 0.386, "failures": ["It gave no response to a field. Its ε∞ was very uneven or far too large, as a level in the gap can make it, and is left out."], "structure_from_the_learned_potential": {"cubic_cell_side_angstrom": 14.414, "positions_angstrom": {"Ge": [[5.388, 6.02, 2.755], [12.348, 0.338, 13.404], [6.049, 7.614, 11.363], [2.509, 3.478, 3.67], [2.749, 10.378, 11.719], [5.764, 3.669, 8.872], [9.444, 8.833, 7.383], [13.618, 3.916, 6.59], [0.881, 9.089, 8.263], [7.094, 3.594, 11.42], [5.395, 10.659, 14.088], [8.037, 4.651, 8.584], [11.075, 8.614, 1.306], [9.63, 12.979, 7.979], [0.967, 14.295, 5.444], [6.857, 4.004, 2.899], [8.393, 6.373, 0.185], [2.983, 8.719, 1.579], [11.784, 13.408, 3.966], [0.878, 3.36, 8.374], [6.422, 11.989, 3.485], [2.418, 5.146, 7.614], [0.065, 10.255, 12.274], [4.016, 11.857, 3.894], [8.926, 10.467, 1.478], [10.627, 12.304, 1.961], [5.436, 2.879, 6.502], [0.097, 3.695, 4.207], [3.953, 2.258, 10.279], [9.726, 2.769, 8.353], [1.113, 7.14, 6.778], [4.488, 6.466, 4.959], [12.548, 0.172, 10.736], [5.016, 0.447, 6.168], [12.488, 11.363, 0.667], [6.287, 11.653, 10.622], [3.289, 14.094, 4.572], [3.64, 4.311, 5.664], [3.429, 1.364, 2.781], [4.121, 3.108, 14.182], [13.188, 10.433, 8.385], [13.186, 2.146, 2.728], [0.73, 8.768, 0.239], [11.608, 2.394, 6.601], [11.907, 6.494, 0.33]], "Sb": [[1.371, 0.646, 8.21], [0.453, 3.565, 11.096], [12.564, 6.616, 9.601], [6.024, 7.49, 6.855], [12.935, 6.515, 6.581], [7.762, 3.111, 5.23], [12.067, 11.985, 6.451], [2.4, 8.097, 4.572], [4.089, 10.034, 5.856], [7.583, 9.564, 3.754], [8.315, 14.335, 11.514], [9.401, 2.513, 12.527], [4.546, 6.054, 9.018], [11.416, 4.959, 2.474], [2.48, 11.231, 7.939], [5.901, 8.39, 1.62]], "Te": [[2.979, 4.574, 11.758], [14.225, 14.123, 2.95], [4.168, 12.525, 12.469], [8.299, 5.751, 6.177], [2.82, 11.382, 1.655], [1.418, 0.906, 11.203], [10.049, 14.188, 0.232], [7.869, 10.957, 7.999], [0.565, 7.855, 10.582], [2.356, 1.107, 0.457], [10.886, 1.587, 4.02], [14.361, 6.354, 13.908], [7.975, 0.786, 8.703], [5.606, 1.513, 12.253], [4.427, 14.129, 8.608], [8.809, 3.85, 1.175], [8.414, 6.802, 9.964], [11.021, 9.706, 5.269], [11.201, 9.118, 9.537], [9.887, 7.144, 3.345], [10.359, 5.986, 12.756], [3.109, 5.169, 1.715], [7.499, 9.847, 12.362], [13.461, 9.523, 2.341], [11.742, 9.943, 13.045], [4.433, 9.823, 9.65], [6.247, 5.491, 13.173], [7.282, 13.879, 5.156], [0.457, 11.682, 5.576], [12.819, 0.413, 7.813], [3.582, 8.322, 13.212], [14.284, 12.932, 14.025], [10.532, 12.731, 10.55], [11.302, 2.784, 10.454], [13.022, 2.666, 0.16], [14.243, 12.067, 10.134], [13.968, 6.085, 3.424], [5.841, 1.849, 1.844], [6.994, 12.608, 1.016]]}}, "structure_relaxed_by_dft": {"cubic_cell_side_angstrom": 14.461, "positions_angstrom": {"Ge": [[5.408, 6.016, 2.687], [12.279, 0.399, 13.504], [6.062, 7.709, 11.325], [2.456, 3.53, 3.589], [2.746, 10.449, 11.748], [5.557, 3.638, 8.681], [9.6, 8.791, 7.416], [13.642, 3.94, 6.625], [1.01, 9.038, 8.213], [7.486, 3.621, 11.699], [5.416, 10.532, 14.07], [7.825, 4.375, 9.31], [10.938, 8.623, 1.438], [9.65, 13.004, 7.893], [1.034, 14.351, 5.49], [6.9, 4.001, 2.829], [8.353, 6.506, 0.115], [3.006, 8.759, 1.472], [11.85, 13.672, 4.346], [0.909, 3.337, 8.357], [6.442, 11.959, 3.52], [2.406, 5.164, 7.576], [14.194, 10.581, 12.685], [3.998, 11.916, 3.792], [9.226, 10.638, 2.073], [10.75, 12.615, 2.315], [5.386, 2.875, 6.355], [0.075, 3.804, 4.241], [3.981, 2.281, 10.16], [9.627, 2.819, 8.363], [1.134, 7.128, 6.691], [4.541, 6.434, 4.92], [12.671, 0.082, 10.669], [5.039, 0.433, 6.108], [12.446, 11.543, 0.903], [6.263, 11.728, 10.558], [3.309, 14.145, 4.51], [3.571, 4.306, 5.599], [3.39, 1.402, 2.732], [4.135, 3.072, 14.137], [13.326, 10.303, 8.533], [13.213, 2.246, 2.824], [0.629, 8.893, 0.356], [11.616, 2.449, 6.657], [11.795, 6.61, 0.191]], "Sb": [[1.37, 0.573, 8.25], [0.396, 3.512, 11.081], [12.81, 6.5, 9.66], [6.092, 7.456, 6.795], [12.985, 6.529, 6.63], [7.742, 3.24, 5.23], [12.242, 11.89, 6.658], [2.453, 8.089, 4.55], [4.114, 10.105, 5.782], [7.568, 9.507, 3.939], [8.377, 14.283, 11.517], [9.668, 2.291, 12.609], [4.521, 6.085, 8.927], [11.449, 5.033, 2.355], [2.529, 11.258, 7.913], [6.052, 8.4, 1.634]], "Te": [[2.914, 4.484, 11.761], [14.219, 14.276, 3.064], [4.321, 12.55, 12.538], [8.33, 5.755, 6.249], [2.77, 11.453, 1.569], [1.382, 0.83, 11.243], [10.022, 14.307, 0.457], [7.993, 10.891, 8.082], [0.766, 7.731, 10.465], [2.421, 1.063, 0.369], [10.87, 1.771, 4.055], [14.237, 6.588, 13.804], [7.969, 0.695, 8.76], [5.762, 1.629, 12.102], [4.46, 14.094, 8.544], [8.828, 3.946, 1.058], [8.251, 6.906, 9.816], [11.161, 9.71, 5.329], [11.347, 8.985, 9.682], [9.903, 7.127, 3.422], [10.237, 6.218, 12.637], [3.113, 5.188, 1.585], [7.499, 9.935, 12.332], [13.348, 9.523, 2.413], [11.514, 10.297, 13.26], [4.454, 9.812, 9.638], [6.267, 5.533, 13.129], [7.317, 13.978, 5.039], [0.492, 11.733, 5.513], [12.896, 0.406, 7.833], [3.633, 8.289, 13.227], [14.288, 12.968, 14.162], [10.593, 12.735, 10.484], [11.352, 2.677, 10.385], [13.159, 2.728, 0.267], [14.36, 11.99, 10.27], [14.0, 6.181, 3.341], [5.831, 1.841, 1.807], [7.261, 12.279, 1.044]]}}, "run_times": ["melt and quench on a learned NEP in LAMMPS, and an anneal on PET-MAD-S 1.6, 6 runs (100 atoms): 759 to 1,251 s each on 4 vCPUs (AMD EPYC, Intel Xeon).", "r²SCAN+rVV10 relaxation in VASP, 6 runs (100 atoms): 444 to 1,188 s each on 16 vCPUs (AMD EPYC, Intel Xeon).", "r²SCAN response to a field in VASP, with no result: 141 s on 16 vCPUs (AMD EPYC).", "r²SCAN+rVV10 elastic constants in VASP, 6 runs (100 atoms): 819 to 1,759 s each on 16 vCPUs (AMD EPYC, Intel Xeon).", "HSE06 levels in VASP, 4 runs (100 atoms): 229 to 374 s each on 16 vCPUs (AMD EPYC).", "r²SCAN optical spectrum in VASP, 4 runs (100 atoms): 385 to 942 s each on 16 vCPUs (AMD EPYC, Intel Xeon).", "r²SCAN response to a field in VASP, 3 runs (100 atoms): 2,440 to 5,066 s each on 16 vCPUs (AMD EPYC, Intel Xeon).", "r²SCAN+rVV10 force constants in VASP, 3 runs (100 atoms): 629 to 816 s each on 16 vCPUs (AMD EPYC, Intel Xeon)."]}